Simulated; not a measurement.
{"formula": "K2Zn3SnP4", "space_group": "Cm", "property": "refractive index and optical absorption", "method": {"name": "r²SCAN by independent particles, moved to HSE06's gap, without excitons, local fields, phonons or spin–orbit coupling", "program": "dft", "known_error": "In our tests on 54 crystals with direct gaps over 1.2 eV, it missed the refractive index measured below the gap by 3% on average, while Abbe numbers were about a quarter too high, and absorption near the edge was often only half the measured."}, "caution": "Some of these results are doubtful; see the notes after them.", "values": {"refractive_index_at_long_wavelengths": 2.84, "electronic_permittivity": 8.09, "refractive_index_at_589_nm": 3.11, "refractive_index_at_589_nm_by_polarisation": {"perpendicular to the bc plane": 2.92, "along b": 3.13, "along c": 3.28}, "birefringence_at_long_wavelengths": 0.311, "birefringence_at_589_nm": 0.364, "abbe_number": null, "onset_of_direct_absorption_at_1_per_μm_eV": 1.71, "onset_above_band_gap_eV": 0.82, "onset_of_direct_absorption_at_10_per_μm_eV": 2.71, "direct_absorption_at_589_nm_per_μm": 4.5, "efficiency_of_an_ideal_solar_cell_0.5_μm_thick_by_direct_absorption_percent": 18.6}, "structure": {"cell": {"a": 17.607, "b": 4.052, "c": 7.01, "beta": 113.31}, "sites": [["K", "2a", 0, 0, 0], ["K", "2a", 0.4927, 0, 0.5], ["Zn", "2a", 0.1599, 0, 0.82], ["Zn", "2a", 0.2923, 0, 0.6175], ["Zn", "2a", 0.6685, 0, 0.3533], ["Sn", "2a", 0.804, 0, 0.1464], ["P", "2a", 0.1373, 0, 0.4731], ["P", "2a", 0.3543, 0, 0.0051], ["P", "2a", 0.6469, 0, 0.9861], ["P", "2a", 0.8482, 0, 0.5329]], "relaxed_in": "r²SCAN", "starting_structure": "a calculated one, made by putting other elements into a structure from the Materials Project or the Crystallography Open Database and relaxing it with the learned potential PET-OMat"}, "ground_state": {"method": "r²SCAN", "program": "dft", "energy_above_hull_meV_per_atom": 10, "magnetic_order": "none"}, "notes_on_the_results": {"notes": ["Every transition is moved up by 0.43 eV, which makes the least direct gap 0.88 eV, as in HSE06. That is also its band gap.", "The transition across r²SCAN's least direct gap, at Γ, is weak: its Kane energy 2|p|²/m is 0.28 eV, as a mean over polarisations. The first transition at that point whose mean Kane energy is 1 eV or more lies 0.81 eV higher.", "Direct absorption that is under 1 per μm, but can still matter in a thick piece, begins at the least direct gap of 0.88 eV.", "Some polarisation reaches 1 per μm at 0.96 eV, but from 1.20 to 1.57 eV none does, and only at 2.32 eV do they all. The first polarisation lies along b and the last nearly perpendicular to the bc plane, 90° apart. In between, the strongest absorption falls back to 0.70 per μm, at 1.45 eV.", "Up to 8 eV, the mean ε₂, smoothed by 0.1 eV, has peaks of 0.33 at 1.1 eV and 17 at 4.7 eV.", "Light of 589 nm lies above the direct gap, so the index there is the real part of a complex one, which we haven't tested and which can change fast with the wavelength. The mean index rises by 0.1583 from 656 to 486 nm, for an Abbe number of 13.3, which doesn't count, since the crystal absorbs at or near those wavelengths.", "Sunlight (AM1.5G) offers 52.1 mA/cm² above the band gap of 0.88 eV, of which a film 500 nm thick on a mirror, with no reflection at its front, absorbs 34.5. With only the radiative loss of a perfect absorber with that gap, a film's efficiency would be 18.6%.", "A weaker band lies below the main absorption, and the onset at 1 per μm may be either's.", "The onsets share the error of HSE06's gap. In our tests on 27 semiconductors to which it gave under 1 eV, HSE06 missed the measured gap by 0.2 eV on average.", "The remaining notes are on the crystal's structure and ground state.", "In r²SCAN, a gap as narrow as this crystal's is often half the real one, or less."]}, "run_times": {"this_property": ["HSE06 single point with band energies (10 atoms, 80 k-points, bands at 2 k-points): 28 s on 16 vCPUs (Intel Xeon).", "r²SCAN single point with independent-particle optics (10 atoms, 135 k-points, 88 bands, k·p interpolation between the k-points): 88 s on 4 vCPUs (Intel Xeon).", "r²SCAN single point with independent-particle optics (10 atoms, 135 k-points, 1 k-point for the optics, 13 empty bands): 51 s on 4 vCPUs (Intel Xeon).", "Together these used 17 vCPU-minutes."]}}